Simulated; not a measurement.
{"formula": "AuIn5S8", "space_group": "F-43m", "property": "Pockels effect", "method": {"name": "r²SCAN perturbation theory for χ⁽²⁾, the Raman tensors, the Born charges and the vibrations at Γ, in a clamped cell at 0 K and at low optical frequency", "program": "The DFT code, with our own scripts for combining those by Veithen, Gonze and Ghosez's formula", "known_error": "The error of these figures isn't known, since our tests against measurement counted no such run."}, "notes": ["A direction in square brackets is a lattice vector's.", "If spin–orbit coupling, which this response leaves out, makes the real gap narrower than r²SCAN's is without it, the electrons' response is probably larger, and if it closes or inverts the gap these values don't hold.", "The remaining notes are on the crystal's structure and ground state.", "The ground state's two gaps alone don't show whether spin–orbit coupling has inverted the bands."], "caution": "Some of these results are doubtful; see the notes after them.", "values": {"largest_r_pm_per_V": null, "largest_n3r_pm_per_V": null, "largest_n3r_over_the_permittivity_along_the_field_pm_per_V": null}, "structure": {"cell": {"a": 10.857}, "sites": [["Au", "4a", 0, 0, 0], ["In", "4c", 0.25, 0.25, 0.25], ["In", "16e", 0.6305, 0.6305, 0.6305], ["S", "16e", 0.3838, 0.3838, 0.3838], ["S", "16e", 0.8684, 0.8684, 0.8684]], "relaxed_in": "r²SCAN", "starting_structure": "a calculated one from the Alexandria database"}, "ground_state": {"method": "r²SCAN", "program": "dft", "energy_above_hull_meV_per_atom": 22, "magnetic_order": "none"}, "notes_on_the_results": {"notes": ["This run failed a check, so its figures are only in these notes, as calculated, and aren't given as values. In r²SCAN the gap is only 0.15 eV, under our limit of 0.3 eV, below which a response of third order may be far off. In r²SCAN the least direct gap is only 0.28 eV, under our limit of 0.7 eV, below which a response of third order depends strongly on the gap, and may not be converged. In r²SCAN the least direct gap is only 0.28 eV, under our limit of 0.3 eV, below which the response to a field may not be converged.", "The electrons' response keeps r²SCAN's own gap, which is about 0.2 eV on its k-mesh, though a mesh can miss the band edges. The cell is clamped, as above its acoustic resonances, so the part that a piezoelectric strain adds is left out.", "r in pm/V, with its electrons' and its ions' parts in brackets, and x, y and z along a, b and c: r₄₁ = +1.74 (−1.02, +2.77), and symmetry gives the rest.", "The largest coefficient for any polarisation of the light and direction of the field is 2.01 pm/V, for light polarised along [111] and a field along [111]. The clamped permittivity along that field is 15.1.", "Of that coefficient, taken as positive, the electrons give −1.18 pm/V and the ions +3.19. The ions' largest parts come from the vibrations at 37 cm⁻¹ (+2.55 pm/V, with its kinetic energy 73% on Au and 18% on In) and 284 cm⁻¹ (+0.36 pm/V, with 92% on S). An assumed error of 0.06 eV/Å² in the force constants could change the largest r by about 0.25 pm/V.", "The electrons' refractive index n at low frequency is 2.874. A field E changes the refractive index n by −n³rE/2.", "The product n³r reaches 47.8 pm/V, for about the same light and field as r.", "The ratio of n³r to the clamped permittivity along the field reaches 3.15 pm/V, for about the same light and field as r.", "The remaining notes are on the crystal's structure and ground state.", "In r²SCAN, a gap as narrow as this crystal's is often half the real one, or less."]}, "run_times": {"this_property": ["r²SCAN DFPT Raman tensors and χ⁽²⁾ with their ground state (14 atoms, 3×3×3 k-mesh, 6×6×6 k-mesh for the density and further k-points of its own for the field's response): 11 min on 16 vCPUs (Intel Xeon).", "r²SCAN DFPT Γ-point phonons, permittivity and Born charges with their ground state (14 atoms, 5×5×5 k-mesh, further k-points of its own for the field's response): 1.9 min on 16 vCPUs (Intel Xeon).", "Together these used 3.5 vCPU-hours."]}}